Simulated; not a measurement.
{"formula": "PbAlO(BO3)", "space_group": "Pnma", "property": "surface energy and band edges", "of": {"face": "(1 0 0)", "termination": "O (out of 3 O), with B at 0.75 Å, 2 O (out of 3 O) at 1.14 Å and O at 1.67 Å beneath it as cut"}, "method": {"name": "r²SCAN on a slab, with HSE06 for the band edges that are marked so", "program": "dft", "known_error": "In our tests on ten faces, ionisation energies were on average 0.4 eV off in HSE06 and 0.8 in r²SCAN, and up to 1.1 and 1.7 too low (MgO), and seven faces' affinities 0.3 and 0.4 eV off on average, and up to 0.9 and 1.2; the surface energy is untested."}, "notes": ["The band edges are the crystal's own, and leave out the face's states in the gap.", "The cut isn't flat, but goes round some atoms.", "The cut breaks 8.7 Al–O (2.01 Å) and 4.3 Pb–O (2.35 Å) bonds per nm², for the two new faces together.", "The slab is bare and stoichiometric. A learned potential (PET-OMat) chose its cut and starting positions, from which r²SCAN relaxed it, with its middle held. A reconstruction may have been missed.", "The remaining notes are on the crystal's structure and ground state.", "The gap in r²SCAN is typically 20 to 30% too narrow, by our tests.", "With spin–orbit coupling a gap in r²SCAN is usually too narrow, so it needn't be nearer the real one than the gap without."], "structure": {"cell": {"a": 7.026, "b": 5.747, "c": 8.044}, "sites": [["Pb", "4c", 0.0688, 0.25, 0.362], ["Al", "4a", 0, 0, 0], ["B", "4c", 0.271, 0.25, 0.7571], ["O", "4c", 0.1642, 0.25, 0.9005], ["O", "4c", 0.4022, 0.25, 0.3888], ["O", "8d", 0.1729, 0.5437, 0.1842]], "relaxed_in": "r²SCAN", "starting_structure": "a measured one from the Crystallography Open Database", "slab": {"atoms": 84, "thickness_A": 21.1, "surface_cell": {"a": 5.75, "b": 8.04, "gamma": 90.0}}}, "values": {"surface_energy_J_per_m2": 1.02, "ionisation_energy_eV": 7.17, "electron_affinity_eV": 3.75, "ionisation_energy_hse06_eV": 7.63, "electron_affinity_hse06_eV": 3.58, "gap_at_face_eV": 2.9, "filled_surface_states_above_valence_top_eV": 0.53, "tensile_surface_stress_averaged_over_directions_N_per_m": -1.1, "outer_atoms_move_out_from_slab_middle_A": {"O": -0.74}}, "ground_state": {"method": "r²SCAN", "program": "dft", "energy_above_hull_meV_per_atom": 0, "magnetic_order": "none"}, "notes_on_the_results": {"notes": ["The values leave out spin–orbit coupling, which takes the crystal's gap from 3.43 to 3.24 eV, and can move both band edges."]}, "run_times": {"this_property": ["The learned potential PET-OMat, first guess at the structure, which DFT may not use (28 atoms): 13 s on 4 vCPUs (AMD EPYC).", "The learned potential PET-OMat, screening and relaxations of candidate slabs, 4 runs: from 1.7 min (at most 128 atoms, 1 face) to 12 min (at most 128 atoms, 12 faces) on 16 vCPUs, summing to 21 min.", "r²SCAN relaxation in a fixed cell, 6 runs (cell with vacuum): from 17 s (56 atoms, 6 k-points, 8 steps) to 36 s (84 atoms, 9 k-points, 7 steps) on 16 vCPUs (AMD EPYC), summing to 2.9 min.", "r²SCAN single point, 7 runs (cell with vacuum): from 13 s (56 atoms, 6 k-points) to 31 s (84 atoms, 12 k-points) on 16 vCPUs (AMD EPYC), summing to 2.7 min.", "r²SCAN single point, 5 runs: from 13 s (28 atoms, 36 k-points) to 34 s (56 atoms, 6 k-points, cell with vacuum) on 4 vCPUs (AMD EPYC), summing to 1.9 min.", "r²SCAN single point with band energies, 3 runs (84 atoms, cell with vacuum): from 43 s to 79 s (both of those: 12 k-points, bands at 22 k-points) on 16 vCPUs (AMD EPYC), summing to 3.0 min.", "r²SCAN single point with band energies, 2 runs (28 atoms, bands at 1 k-point): 11 s (16 k-points) and 12 s (36 k-points) on 4 vCPUs (AMD EPYC).", "HSE06 single point with band energies (28 atoms, 16 k-points, bands at 2 k-points): 17 s on 16 vCPUs (AMD EPYC).", "HSE06 single point, 3 runs (56 atoms, 6 k-points, cell with vacuum): 62 to 96 s each on 16 vCPUs (AMD EPYC), summing to 4.1 min.", "Together these used 9.1 vCPU-hours.", "These runs were for 3 cuts of its faces together."]}}